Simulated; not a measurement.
{"formula": "CaLaGa3OS6", "space_group": "P2_1", "property": "relaxed structure and formation energy", "method": {"name": "r²SCAN", "program": "dft", "known_error": "On compounds other than oxides and halides in our tests, it missed measured formation enthalpies by 0.06 eV per atom and volumes by 1.6% on average. Its competing phases and elements may have used any of our builds. Put on one zero, their energies agreed within 0.13 meV per atom in nine of ten, but about one magnetic run in fifty ended in another state."}, "notes": ["A learned potential took the relaxation's first steps, and DFT finished it. No distortion of lower symmetry was looked for, except any that an order of spins or orbitals brings, so the crystal may be unstable against one.", "The hull is built from a list of measured and predicted phases of these elements, in the same method. Most of those were relaxed by a learned potential and then loosely by DFT, which in a few left the potential's cell as it was.", "A label such as Ga1 counts that element's sites, in the structure's order.", "Our list of phases has no other structure of this formula, so none was compared.", "The relaxed crystal is itself among the listed phases, one from the Materials Project.", "The gap in r²SCAN is typically 20 to 30% too narrow, by our tests."], "values": {"formation_energy_eV_per_atom": -1.676, "energy_above_hull_meV_per_atom": 0, "cohesive_energy_eV_per_atom": 4.6, "band_gap_eV": 3.14, "gap_is_direct": false, "least_direct_gap_eV": 3.16, "density_g_per_cm3": 3.76, "volume_Å3_per_atom": 21.96, "magnetic_order": "none", "dimensions_of_bonding": 3, "is_polar": true, "nearest_neighbours_Å": {"Ga–O": 1.88, "Ga–S": 2.2, "La–O": 2.5, "Ca–O": 2.7}, "neighbours": {"Ca": "1 O at 2.70 Å and 7 S at 2.98 to 3.06 Å", "La": "1 O at 2.50 Å and 7 S at 2.96 to 3.12 Å", "Ga1 and Ga2": "1 O at 1.88 to 1.90 Å and 3 S at 2.20 to 2.28 Å [GaOS₃ tetrahedron, angles 97 to 121°]", "Ga3": "4 S at 2.24 to 2.28 Å [GaS₄ tetrahedron, angles 96 to 118°]", "O": "2 Ga at 1.88 and 1.90 Å (124° apart), 1 La at 2.50 Å and 1 Ca at 2.70 Å", "S1": "1 Ga at 2.20 Å, 1 La at 2.96 Å and 2 Ca at 2.99 and 3.03 Å", "S2": "1 Ga at 2.21 Å, 2 La at 2.99 and 3.06 Å and 1 Ca at 3.02 Å", "S3": "2 Ga at 2.24 and 2.26 Å (108° apart) and 2 Ca at 2.98 and 3.06 Å", "S4 and S6": "2 Ga at 2.25 to 2.28 Å (109 to 110° apart), 1 Ca at 3.01 to 3.02 Å and 1 La at 3.03 to 3.12 Å", "S5": "2 Ga at 2.28 Å (111° apart) and 2 La at 3.06 and 3.08 Å"}, "shortest_distances_of_other_pairs_Å": {"Ga–Ga": 3.34, "La–Ga": 3.61, "Ca–Ga": 3.66}, "lowest_mixture_of_other_formulas": [{"formula": "CaGa2S4", "space_group": "Fddd", "share_of_atoms": 0.583, "formation_energy_eV_per_atom": -1.319, "structure_is_from": "the Materials Project"}, {"formula": "LaGaOS2", "space_group": "Pca2_1", "share_of_atoms": 0.417, "formation_energy_eV_per_atom": -2.168, "structure_is_by_analogy": true}], "energy_above_that_mixture_meV_per_atom": -3}, "structure": {"cell": {"a": 6.058, "b": 9.33, "c": 9.325, "beta": 90.11}, "sites": [["Ca", "2a", 0.0118, 0, 0.4059], ["La", "2a", 0.013, 0.3044, 0.1005], ["Ga", "2a", 0.4295, 0.0275, 0.1234], ["Ga", "2a", 0.4307, 0.2808, 0.3765], ["Ga", "2a", 0.5003, 0.1554, 0.7441], ["O", "2a", 0.2842, 0.1606, 0.2422], ["S", "2a", 0.2065, 0.7867, 0.6165], ["S", "2a", 0.2071, 0.5174, 0.8854], ["S", "2a", 0.2493, 0.2193, 0.5791], ["S", "2a", 0.2504, 0.488, 0.3196], ["S", "2a", 0.2541, 0.0852, 0.9141], ["S", "2a", 0.2521, 0.8232, 0.1857]], "relaxed_in": "r²SCAN", "before_relaxation": {"source": "a calculated one from the Materials Project", "space_group": "P2_1", "cell": {"a": 6.087, "b": 9.383, "c": 9.379, "beta": 90.09}, "sites": [["Ca", "2a", 0.0145, 0, 0.4034], ["La", "2a", 0.0135, 0.3025, 0.1013], ["Ga", "2a", 0.4287, 0.0244, 0.1249], ["Ga", "2a", 0.4305, 0.2779, 0.3784], ["Ga", "2a", 0.5, 0.1522, 0.7469], ["O", "2a", 0.2768, 0.1542, 0.2471], ["S", "2a", 0.2054, 0.7858, 0.6173], ["S", "2a", 0.2065, 0.5172, 0.8855], ["S", "2a", 0.2487, 0.2196, 0.5822], ["S", "2a", 0.2492, 0.4844, 0.3174], ["S", "2a", 0.2499, 0.0841, 0.9167], ["S", "2a", 0.2495, 0.8189, 0.1819]]}}, "notes_on_the_results": {"notes": ["Through its 1 O and 7 S, Ca shares a face with 1 La, edges with 2 Ca, 2 La and 3 Ga, and corners with 7 Ga. Through its 1 O and 7 S, La shares a face with 1 Ca, edges with 2 Ca, 2 La and 3 Ga, and corners with 7 Ga. Through its 1 O and 3 S, Ga1 shares edges with 1 Ca and 2 La, and corners with 1 Ca, 2 La and 3 Ga (Ga–O/S–Ga 110 to 124°). Through its 1 O and 3 S, Ga2 shares edges with 2 Ca and 1 La, and corners with 2 Ca, 1 La and 3 Ga (Ga–O/S–Ga 108 to 124°). Through its 4 S, Ga3 shares corners with 4 Ca, 4 La and 4 Ga (Ga–S–Ga 108 to 111°).", "The formation energy is relative to fcc Ca, double hcp La, α-Ga, O₂ molecules and orthorhombic S₈.", "No moments survive from a start with parallel spins.", "The band gap is indirect, from a point near k = (0, 0.46, 0.5) to Γ. The least direct gap lies at Γ. Here k is in the reciprocal axes of the conventional cell."]}, "run_times": {"relaxation_and_ground_state": ["The learned potential PET-MAD, first guess at the structure, which DFT may not use (24 atoms): 16 s on 4 vCPUs (AMD EPYC).", "r²SCAN single point (24 atoms, 16 k-points, spin-polarised): 64 s on 4 vCPUs (AMD EPYC).", "r²SCAN single point (24 atoms, 72 k-points): 21 s on 16 vCPUs (AMD EPYC).", "r²SCAN relaxation (24 atoms, 16 k-points, 7 steps): 12 s on 16 vCPUs (AMD EPYC).", "r²SCAN single point with band energies (24 atoms, 16 k-points, bands at 56 k-points): 33 s on 16 vCPUs (AMD EPYC).", "r²SCAN single point with band energies, 2 runs (24 atoms, 16 k-points, bands at 10 k-points): 50 to 61 s each on 4 vCPUs (AMD EPYC).", "Together these used 30 vCPU-minutes."]}}